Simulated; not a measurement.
{"film": "amorphous SiO₂", "guest": "Na", "method": "Plane-wave PAW DFT in our DFT code, at Γ, in fixed periodic cells with one added atom of the guest. Many starts were proposed by a learned potential, and r²SCAN found every structure here, with a cutoff of 330 eV, coarse grids and a held total spin. Energies are single points at those structures, with a free spin and the program's search for lower electronic states, in r²SCAN, r²SCAN+rVV10 and PBEsol at 570 eV, and in HSE06 and DD-PBE0 at 510 eV. (The cutoffs are smooth, and the program's warnings quote their upper ends, 10% higher.) Another method may prefer another site, spin or path than r²SCAN's. DD-PBE0 is PBE0 with 1/ε∞ of exact exchange, here 0.47. A full shell with a wide gap was tested for a magnetic state only in r²SCAN. There is no spin–orbit coupling, and no thermal or zero-point term. A cell's highest filled and lowest empty Kohn–Sham levels are given where they lie at the guest, shifted for its images, which can put them outside the gap.", "cells": "The film is modelled by 6 periodic cells, with no surface, which were chosen from 12 for a low energy, a wide gap and few dangling bonds. First the learned potential PET-MAD-S 1.6 quenched them from the melt at a median rate of about 80 K/ps, with springs to keep hot anions from pairing. r²SCAN, in an earlier build of our DFT code, then aged each by keeping whichever of over 100 local disturbances lowered it, and r²SCAN+rVV10 relaxed it to zero stress. This record uses 4 of them.", "check_against_measurements": "We found no measured energy of solution or charge level to check these against. Ten ions' bonds in silica, two silicate glasses and As₂Se₃ were a mean of 3.7% from those in X-ray absorption, and mostly too long, which missed our mark of 3%. The measured ions have compensating charges nearby, which these lack, and six are in a glass of another composition.", "known_errors": "Cells scatter by a median 0.14 eV, and in 10 trials another seed's first search moved the stablest energy by a mean of 0.15 eV (each about 6% of a typical one), and at worst by 0.65 eV. In cells four times as large, 9 energies at charge +1 moved by a mean of 0.02 eV (about 1%), 16 at +2 by 0.10 eV (2%), and 10 at higher charges by 0.25 eV (5%), and at worst by 0.53 eV. About a tenth of charged sites have a potential that is centred away from the guest, and can be further off. VASP's r²SCAN, at the same structures, differed from 21 energies of solution by a mean of 0.04 eV (1.5%). A search twice as hard found a site over 0.1 eV lower for 16 of 81 charges, and ended that much higher for 3. Real films have rarer and deeper sites, and other defects, than a few small cells do, and their density may differ.", "film_alone": {"atoms_in_a_cell": {"O": 72, "Si": 36}, "density_g_per_cm3": 2.24, "r²SCAN_permittivity_at_Γ_as_a_median_of_three_cells": {"static": 3.82, "optical": 2.14}, "gap_at_Γ_eV": {"r²SCAN": 6.39, "r²SCAN+rVV10": 6.27, "PBEsol": 5.66, "HSE06": 7.5, "DD-PBE0": 10.58}}, "definitions": "An energy of solution is that of moving one atom from its own crystal (bcc Na, relaxed in each semilocal method on a dense mesh), or from the vacuum, to the lowest site found in a cell. Any electrons go to or from the middle of that method's gap. A real contact sets another Fermi level, and each eV higher adds the charge × 1 eV, so a negative energy needn't mean that the metal dissolves. A charge is the whole cell's, and needn't be the guest's oxidation state. Its images are corrected by Kumagai and Oba's scheme. Charges from 0 to +1 were tried. A learned potential relaxed over 100 starts in a cell, in its voids and its bonds, and at each charge r²SCAN relaxed the lowest few and some others. The guest replaces no atom, so a slow reaction with the film could end lower. A charge has values only if r²SCAN leaves no loose electron, hole or spin in the film in at least half of the cells, though the film's own bonds may take up or give a pair of electrons. A level under 0 or over the gap lies in a band. Two of the film's atoms count as bonded up to 0.33 Å over their covalent radii's sum, unless both are Si, Ge, B or P and they share two or more N, O or C neighbours. A bond is listed as broken or made only if their distance also changes by over 0.5 Å, and a metal's contacts with metals, Si or Ge aren't listed.", "stablest_charge_at_mid-gap": {"r²SCAN": "+1", "r²SCAN+rVV10": "+1", "PBEsol": "+1", "HSE06": "+1", "DD-PBE0": "+1"}, "its_mean_energy_of_solution_eV": {"from_its_crystal": {"r²SCAN": -1.8, "r²SCAN+rVV10": -1.94, "PBEsol": -1.65}, "from_the_free_atom": {"r²SCAN": -2.88, "r²SCAN+rVV10": -3.08, "PBEsol": -2.8, "HSE06": -2.98, "DD-PBE0": -3.39}}, "references'_moments_μB": {"the_free_atom": 1.0}, "methods_agree_on": {"the_sign_from_its_crystal": true, "the_sign_from_the_free_atom": true}, "by_charge": {"+1": {"mean_from_its_crystal_eV": {"r²SCAN": -1.8, "r²SCAN+rVV10": -1.94, "PBEsol": -1.65}, "mean_from_the_free_atom_eV": {"r²SCAN": -2.88, "r²SCAN+rVV10": -3.08, "PBEsol": -2.8, "HSE06": -2.98, "DD-PBE0": -3.39}, "r²SCAN_lowest_sites": {"cell 1": {"from_its_crystal_eV": -1.78, "charge_correction_in_that_eV": 0.42, "film's_bonds_changed": "none", "neighbours_Å": "O 2.41, O 2.47, O 2.48, O 2.48, O 2.59", "guest's_Bader_charge_e": 0.92, "cell's_moment_μB": 0, "atoms_within_3.6_Å_of_the_guest_xyz": "O -1.59 -1.65 -0.77; O 2.47 -0.17 -0.01; O 1.16 -0.28 2.17; O 0.43 1.68 -1.78; O -1.39 -0.30 2.17; Si 2.66 -0.47 1.58; Si -0.12 -0.23 3.19; O -3.25 -0.08 0.30; Si -2.97 -0.81 -1.11; O -2.45 0.20 -2.25; Si -0.14 3.11 -1.25; O 0.59 3.37 0.16; Si 1.11 0.99 -3.12; Si -0.99 -3.06 -1.29; O 0.25 -3.50 -0.35; O 2.42 0.22 -2.56; Si -3.01 -0.23 1.90"}, "cell 2": {"from_its_crystal_eV": -1.79, "charge_correction_in_that_eV": 0.42, "film's_bonds_changed": "none", "neighbours_Å": "O 2.42, O 2.44, O 2.52, O 2.53, O 2.68, O 2.75", "guest's_Bader_charge_e": 0.91, "cell's_moment_μB": 0, "atoms_within_3.6_Å_of_the_guest_xyz": "O 0.72 1.05 -2.06; O 0.43 1.87 1.52; O -2.07 -1.28 0.69; O 0.45 -2.31 -0.93; O 2.60 0.02 -0.63; O -1.03 -0.83 -2.42; O -0.14 -2.16 2.27; Si -1.60 -1.49 2.25; Si 2.35 1.10 -1.81; Si -0.80 -2.37 -1.99; Si -0.14 0.28 -3.22; O 1.65 -0.03 2.93; O -1.59 -0.04 3.01; Si 1.59 1.55 2.64"}, "cell 3": {"from_its_crystal_eV": -1.81, "charge_correction_in_that_eV": 0.44, "film's_bonds_changed": "none", "neighbours_Å": "O 2.31, O 2.39, O 2.46, O 2.48", "guest's_Bader_charge_e": 0.92, "cell's_moment_μB": 0, "atoms_within_3.6_Å_of_the_guest_xyz": "O -2.05 -0.95 0.48; O 0.57 2.28 0.40; O -0.84 0.91 -2.12; O 1.70 0.47 1.73; Si 1.85 2.04 1.38; O -1.15 -0.14 2.94; Si -2.39 -0.75 2.10; Si 0.45 1.66 -2.81; O 1.73 0.67 -2.78; Si -3.18 -1.36 -0.68; O -2.91 -0.57 -2.02; O 2.04 -1.99 2.19"}, "cell 4": {"from_its_crystal_eV": -1.84, "charge_correction_in_that_eV": 0.43, "film's_bonds_changed": "none", "neighbours_Å": "O 2.51, O 2.62, O 2.72, O 2.81", "guest's_Bader_charge_e": 0.93, "cell's_moment_μB": 0, "atoms_within_3.6_Å_of_the_guest_xyz": "O -0.98 -0.82 2.16; O 2.59 0.21 0.31; O -2.42 -0.87 -0.89; O 0.97 1.62 -2.09; O -1.64 1.23 -2.08; O 1.71 -1.96 1.37; O 0.70 2.71 1.17; O -1.81 2.06 1.64; O 0.09 -3.30 -0.28; Si -0.47 2.31 -2.41; Si 2.94 -0.88 1.50; Si -0.42 2.51 2.31; O 0.16 1.27 3.20; Si -2.80 0.06 -2.18"}}}}, "charges_with_no_value": {"0": "In r²SCAN an electron lies in the film, away from the guest, in most or all of the cells."}, "run_times": ["the guest's starting places, by geometry alone, 4 runs: 7 s each on 4 vCPUs (AMD EPYC).", "relaxations with a learned potential, and not DFT, 16 runs (109 atoms): 5 to 27 s each on one shared H100.", "relaxations at each charge, in r²SCAN at the searches' cutoff, in our DFT code, 3 runs (109 atoms): 26 to 32 s each on one H200.", "single points in r²SCAN, then r²SCAN+rVV10, then PBEsol, with the search for lower states, in our DFT code, 8 runs (108 to 109 atoms): 39 to 57 s each on 8 vCPUs (AMD EPYC).", "single points in HSE06, then DD-PBE0, with the search for lower states, in our DFT code, 8 runs (108 to 109 atoms): 13 to 21 s each on one H200.", "relaxations of the film with the guest taken out, in r²SCAN at the searches' cutoff, in our DFT code, 4 runs (108 atoms): 21 to 42 s each on 4 vCPUs (AMD EPYC).", "relaxations at each charge, in r²SCAN at the searches' cutoff, in our DFT code (109 atoms): 29 s on one H100.", "the free atom in r²SCAN, in our DFT code (1 atoms): 24 s on 8 vCPUs (AMD EPYC).", "the free atom in r²SCAN+rVV10, in our DFT code (1 atoms): 30 s on 8 vCPUs (AMD EPYC).", "the free atom in PBEsol, in our DFT code (1 atoms): 10 s on 8 vCPUs (AMD EPYC).", "the free atom in HSE06, in our DFT code (1 atoms): 23 s on 8 vCPUs (AMD EPYC).", "the free atom in DD-PBE0, in our DFT code (1 atoms): 27 s on 8 vCPUs (AMD EPYC).", "the guest's own crystal, relaxed in r²SCAN, in our DFT code (1 atoms): 10 s on 8 vCPUs (AMD EPYC).", "the guest's own crystal, relaxed in r²SCAN+rVV10, in our DFT code (1 atoms): 10 s on 8 vCPUs (AMD EPYC).", "the guest's own crystal, relaxed in PBEsol, in our DFT code (1 atoms): 8 s on 8 vCPUs (AMD EPYC)."]}